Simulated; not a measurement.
{"formula": "ScRuGe", "space_group": "Pnma", "property": "plasma frequency and Fermi velocity", "method": {"name": "r²SCAN", "program": "The DFT code and BoltzTraP2 26.3.1", "known_error": "In our tests on 28 metals, its plasma frequencies missed the measured ones by 13% in the median and were mostly too high, most of all in the magnets Fe and FeSn, at 1.7 and 2.6 times the measured."}, "notes": ["BoltzTraP2 interpolated the bands from 440 irreducible k-points. The sums over the Fermi surface are at 300 K, without spin–orbit coupling. The plasma frequency is Drude's, unscreened. All electrons are taken to have one mean free path λ, which isn't calculated. Correlations that make electrons heavier are left out."], "structure": {"cell": {"a": 6.686, "b": 4.243, "c": 7.081}, "sites": [["Sc", "4c", 0.0072, 0.25, 0.1923], ["Ru", "4c", 0.3433, 0.25, 0.9424], ["Ge", "4c", 0.2123, 0.25, 0.6118]], "relaxed_in": "r²SCAN", "starting_structure": "a calculated one from the Alexandria database"}, "values": {"plasma_frequency_eV": 3.19, "rms_fermi_velocity_1e5_m_per_s": 2.68, "resistivity_times_mean_free_path_1e-16_ohm_m2": 14.0, "lowest_plasma_frequency_eV": 2.33, "highest_plasma_frequency_eV": 4.03, "resistivity_times_mean_free_path_along_best_axis_1e-16_ohm_m2": 9.56, "resistivity_times_mean_free_path_along_worst_axis_1e-16_ohm_m2": 22.9}, "ground_state": {"method": "r²SCAN", "program": "dft", "energy_above_hull_meV_per_atom": 77, "magnetic_order": "none"}, "notes_on_the_results": {"notes": ["The plasma frequency is 4.03 eV along b, 2.97 along c and 2.33 along a, with a root mean square of 3.19. On their own k-mesh, these sums have 0.91 states per eV and atom at the Fermi level.", "The resistivity times λ is 9.56 × 10⁻¹⁶ Ω m² along b, 15.0 along c and 22.9 along a, with a harmonic mean of 14.0.", "The remaining notes are on the crystal's structure and ground state.", "The crystal lies 77 meV per atom above another structure of this formula, one from the Materials Project in space group P-62m."]}, "run_times": {"this_property": ["r²SCAN single point with band energies, 5 runs (12 atoms, 224 k-points): from 12 s (bands at 81 k-points) to 36 s (bands at 320 k-points) on 16 vCPUs (Intel Xeon), summing to 1.8 min.", "BoltzTraP2, band interpolation and Boltzmann transport, 3 runs (12 atoms, 6 bands): from 3 s (81 irreducible k-points) to 4 s (189 irreducible k-points) on 4 vCPUs (AMD EPYC), summing to 10 s.", "Together these used 29 vCPU-minutes."]}}